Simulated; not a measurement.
{"formula": "La2CuN", "space_group": "Cmcm", "property": "optical response and colour of a metal", "method": {"name": "r²SCAN", "program": "dft", "known_error": "In our tests on 21 metals, its reflectance near 633 nm missed the measured one by 4 percentage points in the median, but by 19 to 28 in copper, TiN and AuAl₂, and in an earlier test by 38 in VN."}, "notes": ["The spectrum is that of independent particles, without local fields or spin–orbit coupling. The free electrons' damping isn't calculated, but taken as 0.1 eV. The transitions between bands are smeared by 0.1 eV, and their lifetimes, which would smooth peaks and dips, are left out.", "A reflectance is a flat surface's at normal incidence, and the colour is that of its mirror reflection in daylight. They and ε are means over polarisations. The film is free-standing and has that mean ε, and the sunlight is AM1.5G. The sphere is far smaller than the wavelength, and a value for a range is a mean over photon energy.", "r²SCAN puts the filled d bands of Cu too high, so any transitions from them begin too low, in a true metal by some tenths of an eV. r²SCAN misplaces the f levels of La, so the transitions from or to them are unreliable.", "The lowest plasmon is taken as the first energy at which ε₁ rises through zero with an ε₂ under 2, or under 5 if that zero is sharp. The strongest peak of energy loss can lie far higher. Over 8 eV ε₁ often grazes zero, so the plasmon can be many eV wide, and another zero could have counted. Its energy hasn't been tested against measurement."], "structure": {"cell": {"a": 3.723, "b": 17.886, "c": 5.148}, "sites": [["La", "4c", 0, 0.0934, 0.25], ["La", "4c", 0, 0.2969, 0.25], ["Cu", "4c", 0, 0.4661, 0.25], ["N", "4c", 0, 0.6936, 0.25]], "relaxed_in": "r²SCAN", "starting_structure": "a calculated one from the Open Quantum Materials Database"}, "values": {"unscreened_plasma_energy_of_free_electrons_eV": 3.63, "least_unscreened_plasma_energy_over_polarisations_eV": 1.79, "polarisation_of_plasmon_and_onset": "along c", "lowest_plasmon_eV": 11.7, "interband_onset_eV": null, "reflectance_percent": {"450 nm": 38, "550 nm": 39, "633 nm": 41, "650 nm": 41}, "permittivity_at_633_nm": {"ε1": 3.0, "ε2": 11}, "interband_ε2": {"0.5 eV": 34, "0.75 eV": 17, "1 eV": 14, "1.25 eV": 13, "1.5 eV": 12, "2 eV": 10, "3 eV": 9.4, "5 eV": 7.2}, "colour_CIELAB": {"L*": 69, "a*": 0, "b*": 1, "C*": 2}, "sunlight_absorbed_by_an_opaque_piece_percent": 52, "daylight_through_a_10_nm_film_percent": 39, "width_of_hyperbolic_range_eV": 0.0, "absorption_of_a_small_sphere_in_water_um2_per_um3": {"400 to 700 nm": 19, "700 to 1350 nm": 9.9}, "mean_interband_ε2_from_800_to_2500_nm": 16}, "ground_state": {"method": "r²SCAN", "program": "dft", "energy_above_hull_meV_per_atom": 73, "magnetic_order": "none"}, "notes_on_the_results": {"notes": ["The free electrons' plasma energy is 3.63 eV (3.6 along a, 1.8 along b and 4.9 along c). The plasmon is given for light polarised along c, where the crystal conducts best. That polarisation's ε₁ first rises through zero at 2.25 eV, but with an ε₂ of 7.3 that is too damped to count as a plasmon. The lowest zero that is sharp, or has little loss, is the plasmon at 11.70 eV.", "For light polarised along c, the ε₂ of the transitions between bands is already over 1 at 0.3 eV, the lowest energy that is looked at, so no onset is given. A clear window, in which it stays under 1 just above the plasmon, is looked for only where the plasmon lies under 5 eV.", "At 633 nm, by axis, ε is 4.2 + 7.4i along a, 6.9 + 16i along b and −2.1 + 9.3i along c. Depending on the polarisation, it reflects 31% along a, 45% along b and 46% along c, a contrast of 16 points by the unrounded values.", "The absorption of a small sphere of it in water has no strong, clear peak between 0.5 and 5 eV, but rises to 61 μm² per μm³ by 5 eV. The sphere's plasmon needs ε₁ near −3.5 and a small ε₂.", "From 4.33 eV to 7.89 eV, ε₁ is negative for one polarisation and positive for another, and that is the widest of several such stretches. But to count as hyperbolic it has to be larger in size than ε₂ in both, and no such range is 0.05 eV wide. Within that stretch it comes nearest at 6.85 eV, where ε is −1.4 + 3.9i along a, −0.66 + 3.3i along b and 1.3 + 3.6i along c."]}, "run_times": {"this_property": ["r²SCAN single point with independent-particle optics (8 atoms, 336 k-points, 168-point k-mesh for the optics, 145 bands, k·p interpolation between the k-points): 2.9 min on 4 vCPUs (Intel Xeon)."]}}